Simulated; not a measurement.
{"formula": "HfSeS", "space_group": "P2_1/m", "property": "relaxed structure and formation energy", "method": {"name": "r²SCAN+rVV10", "program": "dft", "known_error": "On layered crystals in our tests, it missed measured formation enthalpies by 0.08 eV per atom and volumes by 1.9% on average. Its competing phases and elements may have used any of our builds. Put on one zero, their energies agreed within 0.13 meV per atom in nine of ten, but about one magnetic run in fifty ended in another state."}, "notes": ["A learned potential took the relaxation's first steps, and DFT finished it. No distortion of lower symmetry was looked for, except any that an order of spins or orbitals brings, so the crystal may be unstable against one.", "The values with spin–orbit coupling rest on a further run, with no atom moved. All the others leave it out.", "The hull is built from a list of measured and predicted phases of these elements, in the same method. Most of those were relaxed by a learned potential and then loosely by DFT, which in a few left the potential's cell as it was.", "In our tests the cohesive energies of 22 transition metals missed by 0.4 eV per atom on average, and a compound carries its elements' errors in proportion.", "The formation energy is relative to hcp Hf, trigonal Se and orthorhombic S₈.", "With spin–orbit coupling a gap in r²SCAN+rVV10 is usually too narrow, so it needn't be nearer the real one than the gap without."], "caution": "Some of these results are doubtful; see the notes after them.", "structure": {"cell": {"a": 6.388, "b": 3.691, "c": 6.099, "beta": 90.73}, "sites": [["Hf", "2e", 0.2452, 0.25, 0.0035], ["Se", "2e", 0.5867, 0.25, 0.2583], ["S", "2e", 0.9137, 0.25, 0.7671]], "relaxed_in": "r²SCAN+rVV10", "before_relaxation": {"source": "a calculated one from the Alexandria database", "space_group": "P2_1/m", "cell": {"a": 6.414, "b": 3.709, "c": 6.955, "beta": 93.35}, "sites": [["Hf", "2e", 0.2456, 0.25, 0.001], ["Se", "2e", 0.5963, 0.25, 0.2316], ["S", "2e", 0.9016, 0.25, 0.7968]]}}, "values": {"formation_energy_eV_per_atom": -1.674, "energy_above_hull_meV_per_atom": 2, "cohesive_energy_eV_per_atom": 5.83, "band_gap_eV": 1.01, "gap_is_direct": false, "least_direct_gap_eV": 1.2, "density_g_per_cm3": 6.69, "volume_Å3_per_atom": 23.97, "magnetic_order": "none", "formation_energy_with_spin_orbit_eV_per_atom": -1.672, "band_gap_with_spin_orbit_eV": 0.91, "least_direct_gap_with_spin_orbit_eV": 1.09, "dimensions_of_bonding": 2, "is_polar": false, "nearest_neighbours_Å": {"Hf–S": 2.54, "Hf–Se": 2.66}, "neighbours": {"Hf": "3 S (2 at 2.54 and 1 at 2.55 Å) and 3 Se (1 at 2.66 and 2 at 2.67 Å) [HfS₃Se₃ octahedron, angles 87 to 93°]", "Se": "3 Hf (1 at 2.66 and 2 at 2.67 Å)", "S": "3 Hf (2 at 2.54 and 1 at 2.55 Å)"}, "shortest_distances_of_other_pairs_Å": {"Hf–Hf": 3.64}, "lowest_mixture_of_other_formulas": [{"formula": "HfS2", "space_group": "P-3m1", "share_of_atoms": 0.5, "formation_energy_eV_per_atom": -1.806, "structure_is_from": "the Materials Project"}, {"formula": "HfSe2", "space_group": "P-3m1", "share_of_atoms": 0.5, "formation_energy_eV_per_atom": -1.545, "structure_is_from": "the Materials Project"}], "energy_above_that_mixture_meV_per_atom": 2}, "notes_on_the_results": {"notes": ["Through its 3 Se and 3 S, Hf shares edges with 6 Hf.", "The strongest bonds, judged by their lengths, form layers, and the shortest contact between those is Se–Se at 3.66 Å.", "Another structure of this formula, one from the Materials Project in space group P3m1, is level with the crystal, and has nearly the same volume.", "No moments survive from a start with parallel spins.", "The band gap is indirect, from Γ to a point near k = (0.5, 0.47, −0.5). The least direct gap lies at Γ. Here k is in the reciprocal axes of the conventional cell.", "At its size, the gap in r²SCAN+rVV10 is typically 20 to 40% too narrow, by our tests, and can be under half the real one."]}, "run_times": {"relaxation_and_ground_state": ["The learned potential PET-MAD, first guess at the structure, which DFT may not use (6 atoms): 13 s on 4 vCPUs (AMD EPYC).", "r²SCAN+rVV10 single point, 2 runs (6 atoms): 8 s (48 k-points) and 13 s (54 k-points, spin-polarised) on 4 vCPUs (AMD EPYC).", "r²SCAN+rVV10 relaxation (6 atoms, 54 k-points, 9 steps): 19 s on 4 vCPUs (AMD EPYC).", "r²SCAN+rVV10 relaxation (6 atoms, 240 k-points, 6 steps): 10 s on 16 vCPUs (AMD EPYC).", "r²SCAN+rVV10 single point with band energies, 3 runs (6 atoms, 60 k-points): from 8 s (bands at 9 k-points) to 14 s (bands at 153 k-points) on 4 vCPUs (AMD EPYC), summing to 32 s.", "r²SCAN+rVV10+SOC single point with band energies, 2 runs (6 atoms, 48 k-points): 9 s (with a search for the band edges over many further k-points) and 11 s (bands at 14 k-points) on 16 vCPUs (AMD EPYC).", "Together these used 14 vCPU-minutes."]}}